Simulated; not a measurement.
{"material": "amorphous Sb₂₂As₁₄Se₆₄", "nominal_atomic_percent": {"As": 14.0, "Sb": 22.0, "Se": 64.0}, "how_its_cells_were_made": "A learned potential (a NEP) cooled 6 melts of about 100 atoms (starting temperature 1200 K) at 0.7 K/ps, under 0.3 GPa, and another, PET-MAD, annealed them. VASP, in r²SCAN+rVV10 without spin, then relaxed each glass's atoms and volume at 0 K. The melts were cooled under a load, which was chosen to bring six trial glasses near their measured densities. So fast a quench leaves more disorder than a real glass has, and the composition may really crystallise or unmix.", "cell": "Number 3 of 6. One cell's values scatter about the glass's.", "atoms_in_the_cell": {"As": 14, "Sb": 22, "Se": 64}, "structure": {"method": "A learned potential's quench, last relaxed in r²SCAN+rVV10 by our DFT code.", "cubic_cell_side_angstrom": 14.318, "positions_angstrom": {"As": [[4.0, 0.97, 3.67], [8.36, 8.63, 11.83], [1.22, 10.69, 2.93], [6.34, 4.25, 8.88], [8.17, 11.92, 13.26], [2.55, 0.78, 0.36], [3.48, 3.01, 10.82], [10.89, 7.81, 6.06], [1.24, 3.21, 2.52], [6.93, 2.01, 1.03], [9.61, 0.04, 8.52], [1.75, 4.95, 13.39], [3.26, 12.26, 12.51], [9.43, 4.6, 7.14]], "Sb": [[4.42, 4.49, 1.66], [11.61, 13.1, 5.46], [6.9, 7.98, 1.26], [11.32, 10.58, 10.38], [10.3, 6.65, 0.02], [11.16, 10.44, 2.41], [7.29, 7.57, 7.32], [0.92, 2.8, 7.95], [13.69, 9.86, 14.05], [1.86, 12.83, 5.8], [2.69, 7.43, 3.06], [12.49, 0.88, 9.79], [10.12, 0.38, 14.18], [4.84, 11.23, 1.24], [2.74, 6.35, 7.39], [12.68, 3.91, 12.7], [0.41, 11.13, 8.92], [4.64, 10.17, 8.06], [7.82, 11.71, 6.56], [13.54, 7.21, 10.77], [13.97, 5.47, 4.95], [7.51, 1.12, 4.6]], "Se": [[9.1, 12.91, 4.44], [8.05, 1.67, 13.27], [11.25, 5.94, 4.65], [12.77, 8.45, 1.75], [11.14, 1.95, 11.71], [3.47, 3.14, 8.38], [3.87, 2.6, 13.86], [9.11, 9.73, 13.84], [4.09, 12.6, 10.1], [12.57, 9.28, 8.55], [1.34, 8.52, 6.87], [5.8, 3.6, 11.15], [12.52, 11.96, 0.79], [7.1, 9.97, 8.87], [3.17, 0.76, 5.91], [12.44, 10.78, 4.72], [9.99, 13.05, 12.1], [5.41, 2.84, 4.25], [0.3, 5.35, 8.02], [8.19, 6.42, 12.71], [11.81, 5.24, 10.67], [0.18, 8.09, 4.83], [5.83, 13.66, 3.63], [2.12, 13.38, 9.14], [1.65, 13.04, 3.21], [6.77, 4.38, 0.65], [1.62, 9.71, 10.85], [5.13, 13.18, 13.71], [1.85, 10.46, 0.63], [10.57, 12.22, 7.89], [3.2, 8.32, 9.87], [12.26, 14.27, 3.15], [8.7, 8.67, 5.33], [6.08, 9.65, 11.76], [8.62, 12.89, 1.08], [5.14, 12.02, 6.24], [8.86, 1.97, 2.53], [9.11, 7.05, 2.33], [0.23, 2.24, 4.54], [6.97, 10.29, 2.45], [8.62, 3.59, 9.22], [10.55, 1.33, 6.57], [6.35, 6.56, 9.57], [0.34, 1.79, 0.8], [4.67, 9.37, 13.62], [2.66, 5.41, 4.9], [10.84, 4.14, 0.26], [7.36, 13.91, 7.91], [9.98, 6.76, 8.16], [3.32, 9.86, 3.85], [13.9, 13.75, 6.85], [14.26, 6.64, 13.33], [5.33, 6.77, 3.14], [5.01, 8.24, 6.25], [11.89, 2.73, 7.92], [0.33, 2.16, 10.41], [2.34, 5.15, 11.07], [13.42, 12.09, 10.95], [7.38, 5.24, 6.05], [3.47, 6.34, 14.32], [11.69, 8.6, 12.06], [1.73, 14.16, 12.63], [12.3, 2.16, 3.79], [14.13, 5.09, 2.27]]}}, "density": {"method": "The volume that VASP's r²SCAN+rVV10 gave after the learned potential's quench.", "known_error": "It was about 4% under the measured density in 32 chalcogenide glasses and films.", "g_per_cm3": 4.97}, "thermal_conductivity": {"method": "Calculated by the harmonic theory of Allen and Feldman, in r²SCAN+rVV10 without spin, by our plane-wave PAW DFT code. That relaxed the cell's atoms again at its volume, to 0.003 eV/Å, and found its force constants by perturbation theory, at 300 eV and Γ. They were interpolated to 4×4×4 wavevectors. The long-ranged forces of the Born charges are left out in this cell, where the filled and empty levels at that k-point, which may be a defect's, lie within 0.5 eV, and the levels there are smeared by 0.05 eV. A mode's diffusivity sums its couplings to the others by the heat flux, and we gave that sum's delta function a Gaussian's standard deviation of 0.35 meV, which is four spacings of the lower half of the modes. The modes have Bose–Einstein statistics, and the structure is frozen at every temperature. Anharmonicity, the long free paths of sound waves, any electrons' heat and a film's interfaces are left out.", "known_error": "It usually reads low, and it failed its check on changes. For about 35 chalcogenide glasses and films at room temperature, it gave a median of about 0.75 of the measured value, and 0.6 to 1.15 for eight in ten. Most bulk selenides read about 0.7, as did Ge₂Sb₂Te₅, the best-measured film, while one laboratory's films and two Te-rich glasses mostly read high. It followed the changes among bulk Ge–Ga–Se glasses, but among like tellurides it did worse than assuming none. Other temperatures are unchecked, and many such glasses soften or crystallise below 600 K.", "at_300_k_w_per_m_k": 0.165, "along_x_y_and_z_at_300_k_w_per_m_k": [0.171, 0.169, 0.155], "by_temperature_w_per_m_k": {"100 K": 0.152, "150 K": 0.159, "200 K": 0.163, "250 K": 0.164, "300 K": 0.165, "400 K": 0.166, "500 K": 0.166, "600 K": 0.166}}, "run_times": ["r²SCAN+rVV10 relaxation, perturbation theory and Allen–Feldman sums in our DFT code (100 atoms): 950 s on 16 vCPUs (AMD EPYC)."]}